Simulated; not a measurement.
{"material": "amorphous Si₅₀C₃₆N₁₄ at 2.302 g/cm³", "nominal_atomic_percent": {"C": 36.0, "N": 14.0, "Si": 50.0}, "how_its_cells_were_made": "Learned potentials (NEPs) cooled 6 melts of about 100 atoms (starting temperature 3300 to 4000 K) at 29 to 560 K/ps, at the stated density. Of several coolings of each, the amorphous one of lowest energy was annealed by the learned potential PET-MAD. The amorphous ones were 6 from the NEP fitted to PBEsol. VASP, in r²SCAN+rVV10 without spin, then relaxed each glass's atoms at 0 K. Springs hindered gas molecules from forming while it was hot. The density is an input. So fast a quench leaves far more dangling bonds than a real film has, and the composition may really crystallise or unmix.", "cell": "Number 2 of 5. One cell's values scatter about the glass's.", "atoms_in_the_cell": {"C": 36, "N": 14, "Si": 50}, "structure": {"method": "A learned potential's quench, last relaxed in r²SCAN+rVV10 by our DFT code.", "cubic_cell_side_angstrom": 11.361, "positions_angstrom": {"C": [[10.92, 3.69, 7.37], [1.46, 0.23, 3.21], [8.14, 1.96, 8.88], [2.94, 5.4, 8.02], [0.93, 7.52, 3.94], [3.34, 5.5, 4.89], [4.46, 4.63, 0.48], [4.52, 1.77, 0.29], [2.04, 6.17, 1.77], [6.26, 11.1, 9.03], [9.75, 2.05, 0.13], [2.81, 7.13, 10.24], [3.63, 8.12, 3.51], [9.79, 7.66, 10.95], [4.63, 2.57, 8.81], [4.66, 7.71, 1.14], [0.79, 3.1, 1.8], [4.19, 10.86, 1.85], [6.82, 6.51, 10.84], [1.37, 0.63, 0.11], [4.23, 0.11, 4.92], [9.03, 10.74, 10.09], [3.81, 8.45, 4.99], [10.92, 8.47, 6.82], [9.3, 5.01, 9.63], [0.64, 9.56, 9.67], [7.95, 7.53, 8.19], [6.31, 9.45, 3.35], [0.95, 4.62, 10.7], [6.89, 3.35, 11.08], [3.44, 2.45, 3.15], [0.2, 6.57, 8.79], [1.76, 9.12, 1.22], [10.39, 10.26, 1.06], [3.46, 10.27, 10.43], [6.31, 9.42, 6.34]], "N": [[4.12, 2.98, 6.11], [7.21, 0.38, 0.81], [5.23, 8.37, 9.22], [11.14, 1.01, 8.8], [5.02, 6.96, 7.17], [6.54, 9.47, 0.2], [1.53, 2.99, 4.79], [2.42, 8.37, 7.63], [8.87, 10.89, 7.16], [1.98, 2.64, 7.75], [6.14, 7.07, 4.45], [6.22, 1.05, 6.8], [0.6, 3.3, 10.27], [8.79, 8.42, 5.42]], "Si": [[10.26, 5.26, 7.95], [0.21, 2.21, 0.29], [1.52, 2.25, 3.2], [6.39, 1.62, 8.46], [9.77, 9.75, 6.12], [3.51, 6.35, 0.52], [2.38, 9.02, 5.99], [4.8, 10.07, 9.37], [3.51, 0.5, 3.34], [0.78, 10.57, 4.66], [3.57, 3.62, 7.69], [9.36, 0.59, 8.65], [0.85, 10.78, 1.47], [6.28, 8.04, 7.73], [4.89, 3.12, 10.51], [3.01, 1.16, 8.24], [10.14, 8.38, 1.25], [3.38, 0.33, 0.26], [7.15, 8.54, 4.84], [2.55, 6.58, 3.56], [1.11, 0.08, 9.6], [8.61, 3.08, 10.25], [0.34, 2.69, 8.64], [3.49, 9.1, 1.91], [9.29, 0.35, 0.38], [6.37, 1.97, 0.9], [4.44, 2.99, 1.72], [6.27, 4.99, 0.11], [0.69, 8.3, 8.27], [3.73, 7.19, 8.4], [1.24, 4.64, 1.17], [3.26, 3.53, 4.71], [10.31, 9.48, 10.5], [5.05, 9.89, 5.02], [4.59, 1.25, 6.25], [7.05, 10.88, 7.18], [0.87, 7.7, 2.07], [4.69, 6.82, 5.48], [6.12, 10.41, 1.68], [7.25, 10.7, 10.54], [2.04, 5.57, 6.34], [9.23, 7.35, 6.9], [5.82, 7.98, 11.05], [1.0, 3.53, 6.34], [10.69, 6.04, 10.37], [8.25, 6.6, 9.74], [1.75, 5.79, 9.44], [2.18, 8.93, 10.71], [5.41, 7.82, 2.96], [0.46, 7.29, 5.62]]}}, "density": {"method": "It's an input.", "g_per_cm3": 2.3}, "pressure": {"method": "The static pressure at that density, in r²SCAN+rVV10 by our DFT code.", "known_error": "It was within 1.5 GPa of VASP's in 19 films. It depends on the quench, and isn't a prediction of a deposited film's stress.", "gpa": -7.6}, "thermal_conductivity": {"method": "Calculated by the harmonic theory of Allen and Feldman, in r²SCAN+rVV10 without spin, by our plane-wave PAW DFT code. That relaxed the cell's atoms again at its volume, to 0.003 eV/Å, and found its force constants by perturbation theory, at 500 eV and the k-point (¼, ¼, ¼). They were interpolated to 4×4×4 wavevectors. The long-ranged forces of the Born charges are left out in this cell, where the filled and empty levels at that k-point, which may be a defect's, lie within 0.5 eV, and the levels there are smeared by 0.05 eV. A mode's diffusivity sums its couplings to the others by the heat flux, and we gave that sum's delta function a Gaussian's standard deviation of 1.6 meV, which is four spacings of the lower half of the modes. The modes have Bose–Einstein statistics, and the structure is frozen at every temperature. Anharmonicity, the long free paths of sound waves, any electrons' heat and a film's interfaces are left out.", "known_error": "It failed its check, and can read far too low. For 17 films of silicon nitride, silicon and carbon at room temperature, it gave a median 0.7 of the measured value, and 0.4 to 1.0 for eight in ten. It told them apart no better than one constant does. Hydrogenated silicon came out at a third of the measured value, and a bulk diamond-like carbon at under a tenth. Three carbon films read 0.8 to 1.5 at room temperature, and 0.4 to 0.9 at 100 K.", "cautions": ["Some of these results are doubtful; see the notes after them."], "at_300_k_w_per_m_k": 0.929, "along_x_y_and_z_at_300_k_w_per_m_k": [0.871, 0.939, 0.976], "by_temperature_w_per_m_k": {"100 K": 0.388, "150 K": 0.602, "200 K": 0.753, "250 K": 0.857, "300 K": 0.929, "400 K": 1.02, "500 K": 1.06, "600 K": 1.09}, "notes_on_the_results": {"cautions": ["In this cell, halving or doubling the Gaussian changes the value at 100 K by 17%."]}}, "notes_on_the_results": {"remarks": ["At this density 1 of the 6 melts ended with a large hole, or with no network that runs through the cell in all three directions, and is left out.", "The cells that count have small voids, as 4% of their volume lies over 2.5 Å from any atom."]}, "run_times": ["r²SCAN+rVV10 relaxation, perturbation theory and Allen–Feldman sums in our DFT code (100 atoms): 545 s on 16 vCPUs (AMD EPYC)."]}